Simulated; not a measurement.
{"formula": "Ba(PF6)2", "space_group": "P-4m2", "property": "electronic permittivity and Born charges", "method": {"name": "HSE06 perturbation theory, with the ions held, on the structure from r²SCAN+rVV10", "program": "dft", "known_error": "In our tests of HSE06 on 19 crystals without moments, the electronic permittivity was typically 2% from the measured one, and at worst 35% too low."}, "notes": ["The indices and the reflectance, at normal incidence, hold well below the gap and above the vibrations, and the polarisability is by Clausius and Mossotti's relation. A single permittivity is a mean over directions, and the single index and the reflectance follow from the mean electronic permittivity. The principal indices are listed lowest first, and the birefringence is their spread.", "Tensors have x along a and y in the plane of a and b, and a Born tensor is that of the atom at its site's listed position, with a row for each direction of the field. An element's sites are numbered in the structure's order.", "The structure's stability wasn't tested in HSE06.", "The remaining notes are on the crystal's structure and ground state.", "The gap of a halide in r²SCAN+rVV10 is typically 25 to 35% too narrow, by our tests."], "caution": "The crystal's structure or ground state is in some doubt; see the notes after the results.", "structure": {"cell": {"a": 5.858, "c": 6.434}, "sites": [["Ba", "1a", 0, 0, 0], ["P", "2g", 0, 0.5, 0.2886], ["F", "2g", 0, 0.5, 0.0287], ["F", "2g", 0, 0.5, 0.5317], ["F", "8l", 0.1943, 0.3035, 0.278]], "relaxed_in": "r²SCAN+rVV10", "starting_structure": "a calculated one, made by putting other elements into a structure from the Materials Project or the Crystallography Open Database and relaxing it with the learned potential PET-OMat"}, "values": {"electronic_permittivity": 1.81, "refractive_index": 1.34, "principal_refractive_indices": [1.342, 1.346, 1.346], "birefringence": 0.004, "reflectance_below_the_gap": 0.022, "electronic_polarisability_Å3_per_formula_unit": 11.2, "electronic_permittivity_tensor": [[1.81, 0, 0], [0, 1.81, 0], [0, 0, 1.8]], "born_charges_e": [{"site": "Ba", "mean": 2.52, "tensor": [[2.57, 0, 0], [0, 2.57, 0], [0, 0, 2.43]]}, {"site": "P", "mean": 3.76, "tensor": [[3.34, 0, 0], [0, 4.2, 0], [0, 0, 3.74]]}, {"site": "F1", "mean": -0.89, "tensor": [[-0.51, 0, 0], [0, -1.01, 0], [0, 0, -1.15]]}, {"site": "F2", "mean": -0.77, "tensor": [[-0.49, 0, 0], [0, -0.62, 0], [0, 0, -1.19]]}, {"site": "F3", "mean": -0.84, "tensor": [[-0.79, 0.23, -0.03], [0.28, -1.08, -0.15], [-0.02, -0.14, -0.65]]}]}, "ground_state": {"method": "r²SCAN+rVV10", "program": "dft", "energy_above_hull_meV_per_atom": 17, "magnetic_order": "none"}, "notes_on_the_results": {"notes": ["The remaining notes are on the crystal's structure and ground state.", "The crystal's relaxation moved far from the starting structure.", "The crystal lies 17 meV per atom above another structure of this formula, one built by analogy with a form of BaSb₂F₁₂, in space group P1."]}, "run_times": {"this_property": ["HSE06 single point (15 atoms, 3×3×3 k-mesh): 12 s on 16 vCPUs (AMD EPYC).", "HSE06 DFPT permittivity and Born charges with their ground state (15 atoms, 3×3×3 k-mesh, further k-points of its own for the field's response): 38 s on 16 vCPUs (AMD EPYC).", "Together these used 13 vCPU-minutes."]}}